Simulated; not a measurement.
{"formula": "Sc3TiZn4", "space_group": "P4/mmm", "property": "plasma frequency and Fermi velocity", "method": {"name": "r²SCAN", "program": "The DFT code and BoltzTraP2 26.3.1", "known_error": "In our tests on 28 metals, its plasma frequencies missed the measured ones by 13% in the median and were mostly too high, most of all in the magnets Fe and FeSn, at 1.7 and 2.6 times the measured."}, "notes": ["BoltzTraP2 interpolated the bands from 872 irreducible k-points. The sums over the Fermi surface are at 300 K, without spin–orbit coupling, averaged over magnetic domains. The plasma frequency is Drude's, unscreened. All electrons are taken to have one mean free path λ, which isn't calculated. Correlations that make electrons heavier are left out.", "These are the figures of the magnetic order that is given, and can change much with that order.", "The remaining notes are on the crystal's structure and ground state.", "r²SCAN can give a metal moments that are too large, or that the real one lacks, and can choose the wrong order."], "values": {"plasma_frequency_eV": 3.25, "rms_fermi_velocity_1e5_m_per_s": 3.5, "resistivity_times_mean_free_path_1e-16_ohm_m2": 17.6, "lowest_plasma_frequency_eV": 2.89, "highest_plasma_frequency_eV": 3.42, "resistivity_times_mean_free_path_along_best_axis_1e-16_ohm_m2": 16.4, "resistivity_times_mean_free_path_along_worst_axis_1e-16_ohm_m2": 20.5}, "structure": {"cell": {"a": 3.309, "c": 12.93}, "sites": [["Sc", "1a", 0, 0, 0], ["Sc", "2g", 0, 0, 0.2595], ["Ti", "1b", 0, 0, 0.5], ["Zn", "2h", 0.5, 0.5, 0.1292], ["Zn", "2h", 0.5, 0.5, 0.388]], "relaxed_in": "r²SCAN", "starting_structure": "a calculated one from the Alexandria database"}, "ground_state": {"method": "r²SCAN", "program": "dft", "energy_above_hull_meV_per_atom": 16, "magnetic_order": "antiferromagnetic"}, "notes_on_the_results": {"notes": ["The plasma frequency is 3.42 eV in the ab plane and 2.89 along c, with a root mean square of 3.25. On their own k-mesh, these sums have 0.59 states per eV and atom at the Fermi level.", "The resistivity times λ is 16.4 × 10⁻¹⁶ Ω m² in the ab plane and 20.5 along c, with a harmonic mean of 17.6."]}, "run_times": {"this_property": ["r²SCAN single point with band energies, 8 runs (16 atoms, 384 k-points, spin-polarised): from 31 s (bands at 56 k-points) to 63 s (bands at 320 k-points) on 16 vCPUs (AMD EPYC), summing to 7.3 min.", "BoltzTraP2, band interpolation and Boltzmann transport, 4 runs (16 atoms, 24 bands): from 4 s (56 irreducible k-points) to 11 s (872 irreducible k-points) on 4 vCPUs (Intel Xeon), summing to 26 s.", "Together these used 2.0 vCPU-hours."]}}